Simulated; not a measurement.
{"formula": "C9H18N2O4", "space_group": "P2_1", "property": "band gap", "method": {"name": "HSE06, without phonons or spin–orbit coupling, but for the values that name the coupling", "program": "dft", "known_error": "In our tests on crystals of molecules or rare-gas atoms, HSE06's gap was 2 to 4.6 eV narrower than our G₀W₀'s and 3.8 narrower than one measured band gap, though 0.3 above one edge of absorption."}, "notes": ["Coordinates of k are in the reciprocal axes of the conventional cell."], "caution": "The crystal's structure or ground state is in some doubt; see the notes after the results.", "structure": {"cell": {"a": 5.348, "b": 6.16, "c": 17.328, "beta": 96.28}, "sites": [["C", "2a", 0.0269, -0.0044, 0.2445], ["C", "2a", 0.0814, 0.6818, 0.8071], ["C", "2a", 0.0611, 0.5, 0.9366], ["C", "2a", 0.1214, 0.2002, 0.6813], ["C", "2a", 0.2033, 0.0903, 0.3122], ["C", "2a", 0.2308, 0.6107, 0.8832], ["C", "2a", 0.2708, 0.2768, 0.5542], ["C", "2a", 0.3206, 0.1417, 0.6287], ["C", "2a", 0.3614, 0.8078, 0.9228], ["H", "2a", -0.0146, 0.346, 0.913], ["H", "2a", 0.0981, 0.1049, 0.0542], ["H", "2a", 0.0748, 0.2858, 0.1801], ["H", "2a", 0.0717, 0.2602, 0.5316], ["H", "2a", 0.1413, 0.8886, 0.2123], ["H", "2a", 0.1131, 0.8578, 0.6088], ["H", "2a", 0.2017, 0.7805, 0.7738], ["H", "2a", 0.1636, 0.4661, 0.9933], ["H", "2a", 0.224, 0.9326, 0.9337], ["H", "2a", 0.3064, 0.4474, 0.5686], ["H", "2a", 0.3383, 0.455, 0.7222], ["H", "2a", 0.3175, 0.1661, 0.4507], ["H", "2a", 0.3764, 0.4953, 0.8698], ["H", "2a", 0.3601, 0.882, 0.5547], ["H", "2a", 0.4113, 0.8094, 0.6474], ["H", "2a", 0.4946, 0.8797, 0.8866], ["H", "2a", 0.4635, 0.7635, 0.9787], ["H", "2a", 0.5124, 0.1698, 0.6554], ["O", "2a", 0.0796, 0.6008, 0.3239], ["O", "2a", 0.1225, 0.1106, 0.3771], ["O", "2a", 0.4187, 0.145, 0.2959], ["O", "2a", 0.4277, 0.2033, 0.4994], ["N", "2a", 0.1751, 0.3723, 0.7274], ["N", "2a", 0.2964, 0.9093, 0.6082]], "relaxed_in": "r²SCAN+rVV10", "starting_structure": "a measured one from the Crystallography Open Database"}, "values": {"band_gap_eV": 6.18, "gap_type": "indirect", "valence_top_at": "zone-boundary point k = (0, 0.5, 0.5)", "conduction_bottom_at": "zone-boundary point k = (0.5, 0, −0.5)", "least_direct_gap_eV": 6.38, "least_direct_gap_at": "zone-boundary point k = (0.5, 0, −0.5)", "band_gap_with_spin_orbit_eV": 6.18}, "ground_state": {"method": "r²SCAN+rVV10", "program": "dft", "energy_above_hull_meV_per_atom": 107, "band_gap_eV": 5.01, "magnetic_order": "none"}, "notes_on_the_results": {"notes": ["Spin–orbit coupling doesn't change the gap in r²SCAN on this structure, and so is taken not to change HSE06's.", "The remaining notes are on the crystal's structure and ground state.", "The crystal's relaxation moved far from the starting structure.", "Its volume ends 7% smaller than in the measured structure from which it began. The calculation leaves out thermal and zero-point expansion."]}, "run_times": {"this_property": ["HSE06 single point with band energies (66 atoms, 12 k-points, bands at 6 k-points): 40 s on 16 vCPUs (Intel Xeon).", "r²SCAN single point, 2 runs (66 atoms): 15 s (18 k-points) and 32 s (70 k-points) on 16 vCPUs (Intel Xeon).", "r²SCAN single point with band energies, 3 runs (66 atoms, 18 k-points): from 13 s (bands at 15 k-points) to 44 s (bands at 58 k-points) on 16 vCPUs (Intel Xeon), summing to 93 s.", "r²SCAN+SOC single point with band energies (66 atoms, 18 k-points, with a search for the band edges over many further k-points): 3.6 min on 16 vCPUs (Intel Xeon).", "Together these used 1.8 vCPU-hours.", "Of these, the runs added for a study of the band edges with spin–orbit coupling (methods run: r²SCAN, r²SCAN+SOC) used 96 vCPU-minutes.", "A calculation may also rest on runs that weren't added for it."]}}